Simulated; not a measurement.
{"formula": "FePd2Zn", "space_group": "P4/mmm", "property": "electric field gradients and quadrupole couplings", "method": {"name": "r²SCAN", "program": "our DFT code", "known_error": "In our tests on 74 crystals, none a known magnet or with a U, 83 quadrupole couplings lay typically 10% from the measured ones, but small ones can be far off, and in four salts with nearly degenerate d orbitals Fe's Mössbauer splittings were mostly 1.6 to 3 times too large."}, "notes": ["The gradients are for atoms at rest. Vzz is the tensor's principal value of largest size. A coupling is the size of eQVzz/h, for the isotope's tabulated quadrupole moment Q (Stone, IAEA, INDC(NDS)-0833, 2021).", "The gradient at Pd is what is left of large parts that cancel. In our repeats of gradients over 0.3 × 10²¹ V/m² that passed our other checks, our DFT code's and VASP's sizes differed by over a quarter at 3 of 36 sites of Pd and 12 of 55 of Pt.", "The gradients are those of the magnetic state, whose order, uneven filling of the orbitals or slight distortion can give a site a gradient or an asymmetry that the structure's symmetry forbids. Where it makes a site's atoms differ, the largest is given. An NQR line leaves out the hyperfine field of that order, which would split it.", "The remaining notes are on the crystal's structure and ground state.", "r²SCAN puts the magnetic metals Cr, Fe and Co too low in energy beside many of their compounds, so one that has been made can seem unstable, most of all where that element is among its competing phases.", "r²SCAN can give a metal moments that are too large, or that the real one lacks, and can choose the wrong order."], "caution": "Some of these results are doubtful; see the notes after them.", "structure": {"cell": {"a": 2.797, "c": 7.076}, "sites": [["Fe", "1a", 0, 0, 0], ["Pd", "2h", 0.5, 0.5, 0.2528], ["Zn", "1b", 0, 0, 0.5]], "relaxed_in": "r²SCAN", "starting_structure": "a calculated one from the Alexandria database"}, "values": {"sites": {"Fe": {"Vzz_1e21_V_per_m2": 3.76, "asymmetry": 0.0}, "Pd": {"Vzz_1e21_V_per_m2": 4.69, "asymmetry": 0.0, "isotope": "105Pd", "quadrupole_coupling_size_MHz": 74.9, "highest_NQR_line_MHz": 22.5}, "Zn": {"Vzz_1e21_V_per_m2": -1.71, "asymmetry": 0.0, "Vzz_axis": "along c", "isotope": "67Zn", "quadrupole_coupling_size_MHz": 5.05, "highest_NQR_line_MHz": 1.52}}}, "ground_state": {"method": "r²SCAN", "program": "our DFT code", "energy_above_hull_meV_per_atom": 26, "magnetic_order": "ferromagnetic"}, "notes_on_the_results": {"notes": ["At Fe and Pd, a coarser mesh of k-points may change the gradient by up to a quarter, or by 0.04 × 10²¹ V/m² where it is small."]}, "run_times": {"this_property": ["Our DFT code, r²SCAN single point with electric field gradients, 2 runs (4 atoms, spin-polarised): 34 s (7,056 k-points) and 82 s (17,248 k-points) on 16 vCPUs (AMD EPYC)."]}}